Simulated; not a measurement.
{"formula": "GaAl2(PO4)3", "space_group": "C2", "property": "Seebeck coefficient against doping and temperature", "of": {"carriers": "holes"}, "method": {"name": "Boltzmann equation at a constant relaxation time, on HSE06's bands with spin–orbit coupling, as our own script fitted them to its levels and r²SCAN's", "program": "The DFT code and BoltzTraP2 26.3.1", "known_error": "In our only tests with gaps over 1 eV in r²SCAN, on three oxides and TiCoSb, whose gaps reach 2.2 eV, it fell short of all 14 measured coefficients, typically by a third. Our checks add no k-points between the lines that a note describes, so a value can occasionally be off by several times what they show, above all where many bands cross near an edge, as in a supercell."}, "notes": ["Each mass is that of one parabolic band with as many holes and the same conductivity or Seebeck coefficient.", "The values without an axis are for grains of all orientations side by side. In so low a symmetry the axes are the conductivity's principal ones, which are found anew at each doping and temperature.", "While one sign of carrier conducts, the coefficient depends on how the relaxation time changes with energy, and not on its length. The second set of values has scattering in proportion to the density of states, which in doped crystals missed measurements by more, nearly always falling short, and sometimes had the wrong sign.", "Doping only moves the Fermi level in the static crystal's bands, which is crude at 10²¹ per cm³. Phonon drag and polarons are left out, and whether the crystal can be so doped or so heated isn't calculated.", "The remaining notes are on the crystal's structure and ground state.", "The gap in r²SCAN is typically 20 to 30% too narrow, by our tests."], "caution": "Some of these results are doubtful; see the notes after them.", "structure": {"cell": {"a": 8.539, "b": 4.942, "c": 10.993, "beta": 90.58}, "sites": [["Ga", "2a", 0, 0.0021, 0], ["Al", "4c", 0.2304, 0.6976, 0.3329], ["P", "2b", 0, 0.0005, 0.5], ["P", "4c", 0.2292, 0.6994, 0.8322], ["O", "4c", 0.06, 0.8204, 0.3974], ["O", "4c", 0.0674, 0.7994, 0.8721], ["O", "4c", 0.1304, 0.1819, 0.55], ["O", "4c", 0.1589, 0.212, 0.0578], ["O", "4c", 0.2068, 0.3771, 0.2699], ["O", "4c", 0.2108, 0.4106, 0.7849]], "relaxed_in": "r²SCAN", "starting_structure": "a calculated one from the Materials Project"}, "values": {"net_doping_per_cm3": [1e+18, 1e+19, 1e+20, 1e+21], "seebeck_coefficient_microvolt_per_K": {"300 K": [790, 591, 393, 194], "600 K": [842, 644, 445, 247], "900 K": [877, 678, 480, 282]}, "seebeck_coefficient_with_scattering_by_density_of_states_microvolt_per_K": {"300 K": [764, 566, 368, 176], "600 K": [837, 639, 441, 244], "900 K": [881, 683, 485, 288]}, "seebeck_coefficient_by_axis_microvolt_per_K": {"best conducting": {"300 K": [783, 584, 386, 185], "600 K": [829, 630, 432, 232], "900 K": [864, 665, 467, 269]}, "second": {"300 K": [789, 591, 393, 195], "600 K": [857, 659, 460, 263], "900 K": [893, 694, 496, 302]}, "third": {"300 K": [824, 625, 427, 230], "600 K": [874, 676, 477, 278], "900 K": [898, 699, 501, 298]}}, "conductivity_over_relaxation_time_1e18_per_ohm_m_s": {"300 K": [0.003, 0.03, 0.3, 2.7], "600 K": [0.0019, 0.019, 0.19, 1.8], "900 K": [0.0014, 0.014, 0.14, 1.4]}, "conductivity_over_relaxation_time_by_axis_1e18_per_ohm_m_s": {"best conducting": {"300 K": [0.0061, 0.061, 0.61, 5.6], "600 K": [0.0035, 0.035, 0.35, 3.3], "900 K": [0.0025, 0.025, 0.25, 2.4]}, "second": {"300 K": [0.0016, 0.016, 0.16, 1.4], "600 K": [0.0011, 0.011, 0.11, 1.0], "900 K": [0.00088, 0.0088, 0.087, 0.86]}, "third": {"300 K": [0.0012, 0.012, 0.12, 1.2], "600 K": [0.001, 0.01, 0.1, 1.0], "900 K": [0.00087, 0.0087, 0.087, 0.85]}}, "fermi_level_below_the_valence_band_top_eV": {"300 K": [-0.19, -0.13, -0.07, 0.0], "600 K": [-0.42, -0.3, -0.19, -0.06], "900 K": [-0.67, -0.5, -0.32, -0.13]}, "conductivity_mass_in_electron_masses": {"300 K": [9.4, 9.4, 9.5, 10], "600 K": [15, 15, 15, 16], "900 K": [20, 20, 20, 21]}, "seebeck_mass_in_electron_masses": {"300 K": [9.9, 9.9, 9.8, 9.1], "600 K": [7.4, 7.4, 7.4, 7.1], "900 K": [6.5, 6.5, 6.5, 6.3]}, "highest_power_factor_over_relaxation_time_1e10_W_per_m_K2_s": {"300 K": 10, "600 K": 11, "900 K": 11}, "doping_at_that_power_factor_per_cm3": {"300 K": 1e+21, "600 K": 1e+21, "900 K": 1e+21}, "seebeck_coefficient_at_that_power_factor_microvolt_per_K": {"300 K": 194, "600 K": 247, "900 K": 282}, "gap_of_these_bands_eV": 7.21}, "ground_state": {"method": "r²SCAN", "program": "dft", "energy_above_hull_meV_per_atom": 0, "magnetic_order": "none"}, "notes_on_the_results": {"notes": ["The holes are so heavy that they may hop rather than move in bands, which the calculation assumes.", "The bands are r²SCAN's, corrected by a fit to HSE06's own levels at 41 k-points. Near the edges the fit misses a point that is left out of it by about 2 meV, on average.", "The bands have a gap of 7.21 eV, against a gap of 5.97 eV in r²SCAN with spin–orbit coupling.", "Within 0.3 eV of their top, the valence bands have maxima at a point near k = (0.99, 0.32, 0) (one valley, in one spin–orbit branch), at the zone-boundary point k = (1, 0, 0) (one valley, in one spin–orbit branch), at the zone-boundary point k = (1, 0, −0.5) (one valley, in one spin–orbit branch, 0.07 eV lower), at the zone-boundary point k = (1, 0, 0) (one valley, in one spin–orbit branch, 0.07 eV lower) and further off at other points. Here k is in the reciprocal axes of the conventional cell. Valleys with a barrier of under 15 meV between them count as one. Where the coupling parts the spins, a valley that is named for a point may lie beside it. Where two bands cross, the interpolation can make the crossing look like a valley.", "The sums count the calculated bands' states within 1.2 eV of the band edges, with BoltzTraP2's limit on the Fermi function's argument (fd._FD_XMAX) set to 60. For the second set, our script finds the mean squared velocity at each energy in bins of 0.005 meV, on up to eight randomly shifted k-meshes.", "BoltzTraP2 interpolated the bands from 519 k-points that symmetry leaves distinct, and misses further points near the edges by about 1 meV. The crystal's lattice planes lie up to 11.0 Å apart, so each k-point near a band edge was put on a line of 12 across the zone, at right angles to those planes. As a check, the sums were repeated with lines of half as many, and with a Fourier series that is smoother from one line to the next, each time with other random shifts. That changes the given tables of Seebeck coefficients and conductivities by 4% or less, with a coefficient's size taken as at least 86 μV/K and at most 500.", "The highest power factor is sought among the dopings of 10¹⁷ to 10²¹ per cm³ that give the coefficient the carriers' own sign, and leave the Fermi level within 0.5 eV of the gap. At 300, 600 and 900 K it is still rising at one of those limits."]}, "run_times": {"this_property": ["r²SCAN+SOC single point with band energies, 5 runs (18 atoms, 50 k-points): from 20 s (bands at 11 k-points) to 1.7 min (bands at 121 k-points) on 16 vCPUs (Intel Xeon), summing to 3.8 min.", "Gaussian-process model of a hybrid's correction to the bands, 3 runs: 1 to 2 s each on 4 vCPUs (Intel Xeon), summing to 5 s.", "HSE06+SOC single point with band energies, 2 runs (18 atoms, 24 k-points, light settings): 3.6 min (bands at 18 k-points) and 4.0 min (bands at 12 k-points) on 16 vCPUs (Intel Xeon).", "r²SCAN+SOC single point with band energies, 3 runs (18 atoms, 50 k-points, bands at 118 k-points): 2.6 to 9.2 min each on 16 vCPUs (Intel Xeon), summing to 15 min.", "BoltzTraP2, band interpolation and Boltzmann transport, 3 runs (18 atoms, 22 bands): from 40 s (519 irreducible k-points) to 47 s (330 irreducible k-points) on 4 vCPUs (AMD EPYC), summing to 2.2 min.", "BoltzTraP2, band interpolation and search for valleys (18 atoms, 22 bands, 171 irreducible k-points): 5 s on 4 vCPUs (AMD EPYC).", "Together these used 7.2 vCPU-hours."]}}